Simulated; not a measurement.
{"formula": "La3Ag3Al", "space_group": "C2/m", "property": "orbital make-up of the electronic states", "method": {"name": "r²SCAN, with Löwdin's projections of the states", "program": "our DFT code", "known_error": "In our tests on 61 crystals, our DFT code and VASP agreed within 0.05 eV on a centre and 1 point on a share nine times in ten, but another choice of orbitals often changes a share by 10 to 60% of itself, and typically moves a centre by 0.1 eV, or by 0.3 for an early metal's d and 0.7 for a metal's p."}, "notes": ["Our DFT code projects the states on free atoms' orbitals, made orthogonal by Löwdin's method, and our own script averages over energy, so counts and shares are approximate.", "A shell's centre is the mean energy of the middle 80% of its filled states, over all its element's atoms, and its marks are the means around their 10% and 90% points. Its count includes its share of the bonds, so a formally empty shell has one too.", "Energies are from the Fermi level, and states are counted down to −12 eV, or −17 for La 5d and Al 3p. A shell may have gaps between its marks, so its centre is a mean and needn't be a level. Weight in a distant band can pull a mark far out, and the centre too.", "Densities of states are of both spins, and are converged to about 5%, except beside narrow peaks and in dips. Those at the Fermi level are averaged over about 0.1 eV, so beside a steep edge they take in its tail.", "The rest of the states lies in shells that aren't named, such as most elements' outer s, or in no orbital, as between the atoms. Most metals' empty p shells aren't projected on, so their neighbours' counts and shares take in part of that weight.", "The d shell of La is wide enough to take in part of the neighbours' states, so its weight in the filled states and at the Fermi level can be too high.", "The f shell of La is empty in the free atom, so its count is mixed in from other states, and its weight in the filled states and at the Fermi level depends much on the projection."], "caution": "The crystal's structure or ground state is in some doubt; see the notes after the results.", "values": {"filled_shells": {"La 5d": {"electrons_per_atom": 2.2, "centre_eV": -1.6, "lower_mark_eV": -5.0, "upper_mark_eV": -0.2}, "La 4f": {"electrons_per_atom": 0.1, "centre_eV": -1.43, "lower_mark_eV": -5.2, "upper_mark_eV": -0.1}, "Ag 4d": {"electrons_per_atom": 9.7, "centre_eV": -5.24, "lower_mark_eV": -5.7, "upper_mark_eV": -4.6}, "Al 3p": {"electrons_per_atom": 2.3, "centre_eV": -1.93, "lower_mark_eV": -5.2, "upper_mark_eV": -0.2}}, "states_at_the_fermi_level_per_eV_per_atom": 0.96, "mean_states_per_eV_per_atom_in_ranges_from_the_fermi_level": {"−1.5 to 0 eV": 0.67, "−0.3 to 0 eV": 0.87, "0 to 0.3 eV": 1.01, "0 to 1.5 eV": 1.11}, "shares_at_the_fermi_level_percent": {"La 5d": 60, "Al 3p": 16, "La 4f": 6, "Ag 4d": 3, "the rest": 15}, "states_at_the_fermi_level_per_eV_per_atom_of_its_element": {"La 5d": 1.34, "La 4f": 0.13, "Ag 4d": 0.065, "Al 3p": 1.07}}, "structure": {"cell": {"a": 11.247, "b": 4.526, "c": 15.739, "beta": 109.05}, "sites": [["La", "4i", 0.0357, 0, 0.3888], ["La", "4i", 0.1009, 0, 0.9187], ["La", "4i", 0.2565, 0, 0.2363], ["Ag", "4i", 0.3623, 0, 0.4588], ["Ag", "4i", 0.3893, 0, 0.9222], ["Ag", "4i", 0.4511, 0, 0.7601], ["Al", "4i", 0.2521, 0, 0.5996]], "relaxed_in": "r²SCAN", "starting_structure": "a calculated one from the Alexandria database"}, "ground_state": {"method": "r²SCAN", "program": "our DFT code", "energy_above_hull_meV_per_atom": 49, "magnetic_order": "ferromagnetic", "kind_of_order_is_decided_in_this_method": false}, "notes_on_the_results": {"notes": ["Within 1.5 eV of the Fermi level the density of states, per eV and atom and averaged over about 0.1 eV, is highest (2.44) at the upper end of that range. Within 1.5 eV of the Fermi level it is lowest (0.32) at the lower end of that range.", "The remaining notes are on the crystal's structure and ground state.", "The magnetic order is undecided, since a rougher run with opposed spins, which are slight within the atomic spheres, ended near or below parallel spins and wasn't followed up. DFT often gives a metal weak moments that the real one lacks, so this one's may not be real."]}, "run_times": {"this_property": ["Our DFT code, r²SCAN single point with density of states, 2 runs (14 atoms, 9×9×9 k-mesh, 16×16×16 k-mesh for the density of states, spin-polarised): 11 to 33 min each on 16 vCPUs."]}}